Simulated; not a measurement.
{"reaction": "TeH(CF3) → TeH + CF3", "what": "Loss of CF3 from hydrido(trifluoromethyl)tellurium as a radical, in the gas", "ligands": {"CF3": "trifluoromethyl"}, "about": "Each species is calculated as one uncharged molecule in vacuum, in its lowest form found, whatever its form in a real solid, liquid or vapour. Molecules are chosen to fill series, and some have never been made.", "series": ["Loss of CF3 from MH(CF3) as a radical, in the gas", "Loss of X from TeHX as a radical, in the gas", "Loss of CF3 from Te(CF3)Z as a radical, in the gas"], "method": {"program": "The DFT code, in Gaussian basis sets, with all electrons and scalar relativity (X2C).", "structures": "Shapes, conformers and spins were searched with the learned potential OrbMol-v2. The lowest few of each spin were then relaxed in PBE0-D3(BJ), which also gave the harmonic vibrations. That used x2c-TZVPPall on C and H, and the energies' basis on other atoms.", "energies": "Single points on those structures, each with a search for lower electronic states, in x2c-TZVPPall (quadruple zeta from K on) with added diffuse functions, and with no counterpoise correction. Open shells are unrestricted, and so is a singlet where that lowers it. Each species has the spin that is lowest in ωB97M-V, which is the main method. ωB97M(2) is a double hybrid.", "CCSD(T)": "On restricted Hartree–Fock orbitals, in x2c-TZVPPall, plus MP2's change on going to x2c-QZVPPall with added diffuse functions. Hf to Hg instead have cc-pwCVTZ-PP and cc-pwCVQZ-PP, with core potentials. The valence is correlated, with any shells just under it, and the rest is frozen. It isn't extrapolated to a complete basis.", "thermal_terms": "An ideal gas at 1 bar, of rigid rotors with PBE0-D3(BJ)'s unscaled harmonic vibrations. The entropy of modes under about 100 cm⁻¹ is damped by Grimme's formula. Only one conformer counts, so entropies and free energies of floppy molecules are rough. All the methods share these terms, and the spin–orbit shift.", "charges_and_bond_orders": "Intrinsic charges and spin populations come from the DFT code's own form of intrinsic atomic orbitals, and bond orders are Wiberg–Mayer indices in similar orbitals.", "spin_orbit_coupling": "Its shift is that of self-consistent two-component PBE0, in a triple-zeta basis with spin–orbit core potentials on heavy atoms. A light degenerate radical has its first-order lowering instead, and a free F, Cl or Br atom has its hydride's shift plus that lowering (an atom's from the DFT code's built-in PBE atom)."}, "check_against_measurements": "On 36 measured main-group bond enthalpies (nearly all to H, halogens or alkyls, and none of them to Ga or In), ωB97M-V is off by a mean of 10 kJ/mol (3.1%), and passes the marks that were set beforehand. Its changes between like molecules are 18% off, and 40 of the 40 clear ones have the right sign. The other methods' mean errors are PBE0-D3(BJ) 4.7% on 39, r²SCAN-D4 5.4% on 39, ωB97M(2) 3.3%, CCSD(T) 3.3% on 38. Cases that the two ωB97M functionals were probably fitted to don't count for those.", "check_of_the_search": "Of 139 random reactions that were searched again, with 2.5 times the effort and other random starts, 0 of 263 species and 2 of 32 saddles came out over 4 kJ/mol lower. The largest fall in a barrier was 41 kJ/mol (13%). The reaction enthalpies moved by a mean of 0.1 kJ/mol (0.04%). That leaves out 1 whose repeat hadn't ended.", "doubts": ["TeH has a degenerate ground state, whose spin–orbit lowering (about 22 kJ/mol to first order) is treated only roughly, and may be missed in part or wholly. Every method shares that error."], "products_less_reactants": {"enthalpy_at_298_K_kJ_per_mol": {"ωB97M-V": 212.9, "PBE0-D3(BJ)": 203.1, "r²SCAN-D4": 197.2, "ωB97M(2)": 216.1, "CCSD(T)": 212.5}, "agreement": "The 5 values agree on its sign. They span 19 kJ/mol, or 9% of ωB97M-V's.", "its_parts_kJ_per_mol": {"ωB97M-V electronic energy": 242.8, "spin–orbit shift": -24.3, "PBE0-D3(BJ) zero-point energy": -8.3, "heating to 298 K": 2.8}, "PBE0-D3(BJ)_entropy_at_298_K_J_per_mol_K": 144, "ωB97M-V_Gibbs_energy_at_1_bar_kJ_per_mol": {"298 K": 170, "500 K": 141, "700 K": 113}, "D3(BJ)_dispersion's_part_of_PBE0's_value_kJ_per_mol": 5.8}, "the_broken_bond_in_PBE0-D3(BJ)": {"ligand": "CF3", "distances_Å": {"Te–C": 2.173}, "bond_order": 0.92, "relaxed_force_constant_N_per_m": 206, "ligand's_intrinsic_charge_e": -0.17, "ligand's_Bader_charge_e": -0.32, "electronic_energy_to_part_the_unrelaxed_fragments_kJ_per_mol": 244, "their_relaxation_afterwards_kJ_per_mol": {"the rest": 0, "the ligand": -12}}, "ceilings_on_the_rate": {"method": "A rough ceiling, as no path was searched: the equilibrium constant, times the rate at which the two products would rejoin if every collision of hard spheres 5 Å across did so, and at most kT/h. A barrier to rejoining, a change of spin or the need to line up makes the real rate lower, perhaps by powers of ten. It's the forward rate alone, in the high-pressure limit, so a small molecule at a reactor's pressure can be far slower, and a surface far faster. The rates aren't checked against measurements, and an error of 10 kJ/mol changes one 8-fold at 300 °C. The methods share their entropies, whose error can be tenfold too, and isn't in the spread.", "200 °C": {"log10_of_the_rate_per_s": {"ωB97M-V": -6.2, "PBE0-D3(BJ)": -5.1, "r²SCAN-D4": -4.5, "ωB97M(2)": -6.6, "CCSD(T)": -6.2}, "spread_across_methods_in_powers_of_ten": 2.1, "in_ωB97M-V": {"set_by": "the products' parting", "ΔH_kJ_per_mol": 212, "log10_of_the_prefactor_of_exp(−ΔH/RT)_per_s": 17.1}}, "300 °C": {"log10_of_the_rate_per_s": {"ωB97M-V": -2.2, "PBE0-D3(BJ)": -1.3, "r²SCAN-D4": -0.7, "ωB97M(2)": -2.5, "CCSD(T)": -2.1}, "spread_across_methods_in_powers_of_ten": 1.7, "in_ωB97M-V": {"set_by": "the products' parting", "ΔH_kJ_per_mol": 211, "log10_of_the_prefactor_of_exp(−ΔH/RT)_per_s": 17.0}}, "400 °C": {"log10_of_the_rate_per_s": {"ωB97M-V": 0.7, "PBE0-D3(BJ)": 1.4, "r²SCAN-D4": 1.9, "ωB97M(2)": 0.4, "CCSD(T)": 0.7}, "spread_across_methods_in_powers_of_ten": 1.5, "in_ωB97M-V": {"set_by": "the products' parting", "ΔH_kJ_per_mol": 209, "log10_of_the_prefactor_of_exp(−ΔH/RT)_per_s": 16.9}}}, "species": [{"species": "TeH(CF3)", "name": "hydrido(trifluoromethyl)tellurium", "formula": "CHF3Te", "spin": "singlet", "starts_relaxed": {"by the learned potential": 24, "by DFT, until clearly higher": 4}, "in_PBE0-D3(BJ)": {"bonds_to_the_centre": [{"ligand": "H", "count": 1, "distances_Å": {"Te–H": 1.657}, "bond_order": 0.98, "relaxed_force_constant_N_per_m": 276, "ligand's_intrinsic_charge_e": 0.0}, {"ligand": "CF3", "count": 1, "distances_Å": {"Te–C": 2.173}, "bond_order": 0.92, "relaxed_force_constant_N_per_m": 206, "ligand's_intrinsic_charge_e": -0.17}], "angles_degrees": {"C–Te–H": [90]}, "centre's_charge_e": {"intrinsic": 0.17, "Bader": 0.52}, "dipole_moment_D": 1.58, "highest_filled_level_eV": -7.04, "orbital_gap_eV": 5.39, "zero_point_energy_kJ_per_mol": 53.5, "entropy_at_298_K_J_per_mol_K": 333, "strongest_harmonic_infrared_bands_[cm⁻¹,km/mol]": [[652, 14], [744, 21], [1112, 482], [1172, 426], [2166, 25]], "atoms_Å": "Te 0.000 0.000 0.000; H -1.651 -0.139 -0.008; F -0.770 2.078 1.953; C -0.073 0.942 1.957; F 1.176 1.228 2.334; F -0.611 0.152 2.885"}}, {"species": "TeH", "name": "tellurium monohydride", "formula": "HTe", "spin": "doublet", "⟨S²⟩_in_ωB97M-V": 0.753, "starts_relaxed": {"by the learned potential": 8, "by DFT, until clearly higher": 1}, "in_PBE0-D3(BJ)": {"bonds_to_the_centre": [{"ligand": "H", "count": 1, "distances_Å": {"Te–H": 1.659}, "bond_order": 1.0, "relaxed_force_constant_N_per_m": 273, "ligand's_intrinsic_charge_e": 0.0}], "centre's_charge_e": {"intrinsic": 0.0, "Bader": 0.21}, "centre's_intrinsic_spin_population": 1.03, "dipole_moment_D": 0.15, "highest_filled_level_eV": -6.45, "orbital_gap_eV": 2.22, "zero_point_energy_kJ_per_mol": 12.9, "entropy_at_298_K_J_per_mol_K": 213, "strongest_harmonic_infrared_bands_[cm⁻¹,km/mol]": [[2153, 36]], "atoms_Å": "Te 0.000 0.000 0.000; H -0.089 0.366 1.616"}}, {"species": "CF3", "name": "trifluoromethyl radical", "formula": "CF3", "smiles": "F[C](F)F", "spin": "doublet", "⟨S²⟩_in_ωB97M-V": 0.752}], "run_times": ["search over shapes, conformers and spins, with the learned potential OrbMol-v2, 3 runs (2 to 6 atoms): 10 to 23 s each on 4 vCPUs (AMD EPYC).", "PBE0-D3(BJ) relaxations and vibrations, in the DFT code, 3 runs (2 to 6 atoms): 12 to 225 s each on 4 vCPUs (AMD EPYC).", "single points in four functionals, with PBE0's charges and bond orders, in the DFT code, 3 runs (2 to 6 atoms): 10 to 61 s each on 4 vCPUs (AMD EPYC).", "PBE0 single points without and with spin–orbit coupling, in the DFT code, 3 runs (2 to 6 atoms): 4 to 8 s each on 4 vCPUs (AMD EPYC).", "CCSD(T) in a triple-zeta basis, and MP2 in a quadruple-zeta one, in the DFT code (6 atoms): 31 s on 8 vCPUs (AMD EPYC).", "CCSD(T) in a triple-zeta basis, and MP2 in a quadruple-zeta one, in the DFT code, 2 runs (2 to 4 atoms): 5 to 17 s each on 4 vCPUs (AMD EPYC).", "PBE0-D3(BJ) single points of the two unrelaxed fragments, in the DFT code (2 atoms): 5 s on 4 vCPUs (AMD EPYC)."]}